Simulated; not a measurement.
{"formula": "SrAuSi3", "space_group": "I4mm", "property": "sound speeds, the Debye temperature, and rough estimates of the thermal conductivity", "method": {"name": "Christoffel's equation for sound, starting from the crystal as relaxed in LDA", "program": "dft", "run_in": "LDA", "by_quantity": ["Debye temperature, longitudinal speed of sound, transverse speed of sound: LDA, from the elastic constants"], "in_general": "The elastic constants, from strained cells in the ground state's own method, give the speeds and the Debye temperature. Cahill's model gives the conductivity of a glass, and Slack's formula a rough one for the crystal, with no scattering calculated and the anharmonicity guessed from Poisson's ratio. In our test on 51 measured crystals, with r²SCAN's elastic constants, Slack's was typically off by a factor of 2.6, either way. The ground state's own program gives the stresses. Our own scripts fit the elastic constants to them, and apply the published formulas."}, "values": {"longitudinal_sound_speed_of_a_polycrystal_in_km/s": 4.92, "shear_sound_speed_of_a_polycrystal_in_km/s": 2.65, "Debye_mean_of_the_sound_speeds_in_km/s": 2.95, "highest_sound_speed_in_any_direction_in_km/s": 5.12, "lowest_sound_speed_in_any_direction_in_km/s": 2.29, "acoustic_impedance_of_a_polycrystal_in_MRayl": 32.4, "Debye_temperature_from_the_elastic_constants_in_K": 332, "least_lattice_thermal_conductivity_at_300_K_by_Cahill's_model_in_W/(m_K)": 0.75, "lattice_thermal_conductivity_at_300_K_by_Slack's_formula_in_W/(m_K)": null}, "structure": {"cell": {"a": 4.361, "c": 9.767}, "sites": [["Sr", "2a", 0, 0, 0], ["Au", "2a", 0, 0, 0.3648], ["Si", "2a", 0, 0, 0.6174], ["Si", "4b", 0, 0.5, 0.2419]], "relaxed_in": "LDA", "starting_structure": "a calculated one from the Materials Project"}, "notes_on_the_results": {"notes": ["Sound, from the elastic constants by the DFT code's LDA: in a polycrystal 4.92 km/s lengthwise and 2.65 in shear, from a bulk modulus of 97.7 GPa, a shear modulus of 46.5 GPa and a density of 6.60 g/cm³. Its acoustic impedance is 32.4 MRayl.", "The three waves' speeds in km/s are 4.68, 3.03 and 2.48 along a; 4.89, 3.03 and 3.03 along c. Over all directions they range from 2.29 to 5.12.", "Debye temperature: 332 K, from a mean speed of 2.95 km/s, which is over the single crystal's directions and weights the slowest waves most.", "Cahill's model gives 0.75 W/(m K) at 300 K for the conductivity that its lattice would have as a glass, which is roughly the least that it could have.", "In LDA it is a metal, whose electrons carry and scatter heat, so Slack's estimate is left out."]}, "run_times": {"this_calculation": ["LDA relaxation in a fixed cell for the elastic constants, 4 runs (5 atoms, 16×16×16 k-mesh): from 26 s to 2.8 min (both of those: 5 steps) on 16 vCPUs, summing to 4.8 min."]}}